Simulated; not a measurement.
{"formula": "C12H16AgClN4O6", "space_group": "P-42_1c", "property": "surface energy and band edges", "of": {"face": "(1 0 1)", "termination": "N (out of O2N), with H (out of C2H) at 0.39 Å, O (out of H2O) at 0.56 Å, H at 0.72 Å, C2HO2 (out of C3H2O2) at 1.14 Å, half a plane of Cl at 1.40 Å, CH (out of C3H2O2) at 1.60 Å, 2 H (out of H2O) at 2.20 Å, 2 C (out of C2H) at 2.35 Å, H at 2.62 Å, 2 O (out of O2N) at 2.78 Å and CH at 2.92 Å beneath it as cut"}, "method": {"name": "r²SCAN+rVV10 on a slab", "program": "dft"}, "notes": ["The cut isn't flat, but goes round some atoms.", "The cut breaks 1.6 Ag–N (2.24 Å) bonds per nm², for the two new faces together.", "The slab is bare and stoichiometric. A learned potential (PET-OMat) chose its cut and starting positions, from which r²SCAN+rVV10 relaxed it, with its middle held.", "The remaining notes are on the crystal's structure and ground state.", "r²SCAN+rVV10 puts Cu's and Ag's filled d levels too high, so such a compound's gap is typically 0.6 to 1.1 eV too narrow, and can close."], "caution": "Some of these results are doubtful; see the notes after them.", "structure": {"cell": {"a": 8.8, "c": 10.937}, "sites": [["Ag", "2a", 0, 0, 0], ["C", "8e", 0.0848, 0.3993, 0.1251], ["C", "8e", 0.1578, 0.2474, 0.8], ["C", "8e", 0.1575, 0.2782, 0.2055], ["O", "4d", 0, 0.5, 0.1999], ["O", "8e", 0.0456, 0.8732, 0.4237], ["N", "8e", 0.1076, 0.1727, 0.8765], ["H", "8e", 0.0098, 0.3419, 0.0598], ["H", "8e", 0.0384, 0.3285, 0.5737], ["H", "8e", 0.0711, 0.2086, 0.2506], ["H", "8e", 0.2282, 0.2041, 0.1489], ["Cl", "2b", 0, 0, 0.5]], "relaxed_in": "r²SCAN+rVV10", "starting_structure": "a measured one from the Crystallography Open Database", "slab": {"atoms": 240, "thickness_A": 20.6, "surface_cell": {"a": 8.8, "b": 14.04, "gamma": 90.0}}}, "values": {"surface_energy_J_per_m2": null, "ionisation_energy_eV": null, "electron_affinity_eV": null}, "ground_state": {"method": "r²SCAN+rVV10", "program": "dft", "energy_above_hull_meV_per_atom": 514, "magnetic_order": "none"}, "notes_on_the_results": {"notes": ["More than 3.5 Å below the face, neighbouring atoms move 0.8 Å against each other as the slab relaxes, so it may no longer be a piece of this crystal. So its figures are unreliable, and none is given as a value.", "The remaining notes are on the crystal's structure and ground state.", "Its volume ends 9% smaller than in the measured structure from which it began. The calculation leaves out thermal and zero-point expansion."], "on_the_method": {"known_error": "None applies, since it gives no value."}}, "run_times": {"this_property": ["The learned potential PET-OMat, first guess at the structure, which DFT may not use (80 atoms): 15 s on 4 vCPUs (Intel Xeon).", "The learned potential PET-OMat, screening and relaxations of candidate slabs, 6 runs: from 8 s (at most 128 atoms) to 14 min (at most 200 atoms, 1 face) on 16 vCPUs, summing to 41 min.", "r²SCAN+rVV10 relaxation in a fixed cell, 5 runs (4 k-points, cell with vacuum): from 27 s (80 atoms, 8 steps) to 5.5 min (240 atoms, 15 steps) on 16 vCPUs (AMD EPYC), summing to 13 min.", "r²SCAN+rVV10 single point, 12 runs: from 13 s (80 atoms, 4 k-points, cell with vacuum) to 9.5 min (240 atoms, 28 k-points, cell with vacuum) on 16 vCPUs (AMD EPYC), summing to 20 min.", "r²SCAN+rVV10 single point with band energies, 3 runs: from 11 s (80 atoms, 8 k-points, bands at 1 k-point) to 3.7 min (240 atoms, 6 k-points, bands at 14 k-points, cell with vacuum) on 16 vCPUs (AMD EPYC), summing to 5.2 min.", "HSE06 single point with band energies (80 atoms, 8 k-points, bands at 2 k-points): 35 s on 32 vCPUs (AMD EPYC).", "HSE06 single point (80 atoms, 4 k-points, cell with vacuum): 64 s on 16 vCPUs (AMD EPYC).", "Together these used 22 vCPU-hours.", "These runs were for 4 cuts of its faces together."]}}